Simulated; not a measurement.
{"formula": "Sn(SeO3)2", "space_group": "P2_1/c", "property": "Seebeck coefficient against doping and temperature", "of": {"carriers": "electrons"}, "method": {"name": "Boltzmann equation at a constant relaxation time, on HSE06's bands with spin–orbit coupling, as our own script fitted them to its levels and r²SCAN's", "program": "The DFT code and BoltzTraP2 26.3.1", "known_error": "In our only tests with gaps over 1 eV in r²SCAN, on three oxides and TiCoSb, whose gaps reach 2.2 eV, it fell short of all 14 measured coefficients, typically by a third. Our checks add no k-points between the lines that a note describes, so a value can occasionally be off by several times what they show, above all where many bands cross near an edge, as in a supercell."}, "notes": ["Each mass is that of one parabolic band with as many electrons and the same conductivity or Seebeck coefficient.", "The values without an axis are for grains of all orientations side by side. In so low a symmetry the axes are the conductivity's principal ones, which are found anew at each doping and temperature.", "While one sign of carrier conducts, the coefficient depends on how the relaxation time changes with energy, and not on its length. The second set of values has scattering in proportion to the density of states, which in doped crystals missed measurements by more, nearly always falling short, and sometimes had the wrong sign.", "The highest power factor is sought among the dopings of 10¹⁷ to 10²¹ per cm³ that give the coefficient the carriers' own sign, and leave the Fermi level within 0.5 eV of the gap.", "Doping only moves the Fermi level in the static crystal's bands, which is crude at 10²¹ per cm³. Phonon drag and polarons are left out, and whether the crystal can be so doped or so heated isn't calculated.", "The remaining notes are on the crystal's structure and ground state.", "The gap in r²SCAN is typically 20 to 30% too narrow, by our tests."], "structure": {"cell": {"a": 4.811, "b": 8.594, "c": 7.036, "beta": 111.43}, "sites": [["Sn", "2a", 0, 0, 0], ["Se", "4e", 0.3616, 0.1509, 0.6883], ["O", "4e", 0.0827, 0.0646, 0.7433], ["O", "4e", 0.2782, 0.1567, 0.1984], ["O", "4e", 0.3493, 0.6538, 0.5794]], "relaxed_in": "r²SCAN", "starting_structure": "a calculated one from the Materials Project"}, "values": {"net_doping_per_cm3": [1e+18, 1e+19, 1e+20, 1e+21], "seebeck_coefficient_microvolt_per_K": {"300 K": [-555, -358, -175, -47], "600 K": [-646, -448, -254, -87], "900 K": [-694, -495, -299, -116]}, "seebeck_coefficient_with_scattering_by_density_of_states_microvolt_per_K": {"300 K": [-501, -305, -128, -32], "600 K": [-598, -400, -210, -59], "900 K": [-649, -451, -256, -80]}, "seebeck_coefficient_by_axis_microvolt_per_K": {"best conducting": {"300 K": [-559, -362, -178, -47], "600 K": [-649, -451, -257, -86], "900 K": [-693, -495, -298, -112]}, "second": {"300 K": [-557, -361, -177, -48], "600 K": [-650, -452, -258, -91], "900 K": [-699, -500, -304, -122]}, "third": {"300 K": [null, null, -155, -43], "600 K": [-625, -427, -234, -81], "900 K": [-678, -480, -285, -114]}}, "conductivity_over_relaxation_time_1e18_per_ohm_m_s": {"300 K": [0.031, 0.3, 3.0, 25], "600 K": [0.028, 0.28, 2.8, 25], "900 K": [0.026, 0.26, 2.6, 23]}, "conductivity_over_relaxation_time_by_axis_1e18_per_ohm_m_s": {"best conducting": {"300 K": [0.049, 0.49, 4.8, 43], "600 K": [0.046, 0.46, 4.5, 41], "900 K": [0.043, 0.43, 4.2, 38]}, "second": {"300 K": [0.03, 0.3, 2.9, 26], "600 K": [0.028, 0.28, 2.8, 25], "900 K": [0.026, 0.26, 2.6, 24]}, "third": {"300 K": [null, null, 1.2, 7.5], "600 K": [0.01, 0.1, 0.97, 7.3], "900 K": [0.0087, 0.087, 0.85, 6.9]}}, "fermi_level_above_the_conduction_band_bottom_eV": {"300 K": [-0.1, -0.04, 0.03, 0.21], "600 K": [-0.26, -0.14, -0.01, 0.19], "900 K": [-0.44, -0.26, -0.08, 0.18]}, "conductivity_mass_in_electron_masses": {"300 K": [0.92, 0.93, 0.95, 1.1], "600 K": [1.0, 1.0, 1.0, 1.1], "900 K": [1.1, 1.1, 1.1, 1.2]}, "seebeck_mass_in_electron_masses": {"300 K": [1.6, 1.6, 1.7, 1.6], "600 K": [1.6, 1.6, 1.6, 1.5], "900 K": [1.6, 1.6, 1.6, 1.4]}, "highest_power_factor_over_relaxation_time_1e10_W_per_m_K2_s": {"300 K": 9.5, "600 K": 23, "900 K": 34}, "doping_at_that_power_factor_per_cm3": {"300 K": 2e+20, "600 K": 4e+20, "900 K": 5e+20}, "seebeck_coefficient_at_that_power_factor_microvolt_per_K": {"300 K": -133, "600 K": -153, "900 K": -165}, "gap_of_these_bands_eV": 4.94}, "ground_state": {"method": "r²SCAN", "program": "dft", "energy_above_hull_meV_per_atom": 0, "magnetic_order": "none"}, "notes_on_the_results": {"notes": ["The bands are r²SCAN's, corrected by a fit to HSE06's own levels at 37 k-points. Near the edges the fit misses a point that is left out of it by about 6 meV, on average.", "The bands have a gap of 4.94 eV, against a gap of 4.00 eV in r²SCAN with spin–orbit coupling.", "Within 0.3 eV of their bottom, the conduction bands have minima at a point near k = (0.32, 0, −0.67) (2 valleys). Here k is in the reciprocal axes of the conventional cell. Valleys with a barrier of under 15 meV between them count as one. Where two bands cross, the interpolation can make the crossing look like a valley.", "The sums count the calculated bands' states within 1.2 eV of the band edges, with BoltzTraP2's limit on the Fermi function's argument (fd._FD_XMAX) set to 60. For the second set, our script finds the mean squared velocity at each energy in bins of 0.005 meV, on up to eight randomly shifted k-meshes.", "BoltzTraP2 interpolated the bands from 868 k-points that symmetry leaves distinct, and misses further points near the edges by about 1 meV. The crystal's lattice planes lie up to 8.6 Å apart, so each k-point near a band edge was put on a line of 12 across the zone, at right angles to those planes. As a check, the sums were repeated with lines of half as many, and with a Fourier series that is smoother from one line to the next, each time with other random shifts. That changes the given tables of Seebeck coefficients and conductivities by 5% or less, with a coefficient's size taken as at least 86 μV/K and at most 500. Any that it changes by over 5%, or doesn't give, is null, as is an axis's coefficient wherever its conductivity is. So is any mass or power factor that rests on one, or itself changes by over 10%, or whose best doping isn't settled."]}, "run_times": {"this_property": ["r²SCAN+SOC single point with band energies, 14 runs (18 atoms, 40 k-points): from 14 s (bands at 9 k-points) to 95 s (bands at 92 k-points) on 16 vCPUs, summing to 10 min.", "Gaussian-process model of a hybrid's correction to the bands, 3 runs: 2 to 3 s each on 4 vCPUs (AMD EPYC), summing to 7 s.", "HSE06+SOC single point with band energies, 2 runs (18 atoms, 12 k-points, light settings): 3.3 min (bands at 12 k-points) and 3.7 min (bands at 18 k-points) on 16 vCPUs (AMD EPYC).", "BoltzTraP2, band interpolation and Boltzmann transport, 3 runs (18 atoms, 10 bands): from 15 s to 18 s (both of those: 868 irreducible k-points) on 4 vCPUs (AMD EPYC), summing to 50 s.", "BoltzTraP2, band interpolation and search for valleys (18 atoms, 10 bands, 322 irreducible k-points): 4 s on 4 vCPUs (AMD EPYC).", "Together these used 4.6 vCPU-hours."]}}